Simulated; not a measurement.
{"material": "La(111) on Nb₂C(01−11) (anti-CdI₂ structure)", "family": "metal films on conducting carbides and nitrides", "design": {"metal": "La(111)", "substrate": "Nb2C(01-11)"}, "interface": "La(111) on Nb₂C(01−11) (anti-CdI₂ structure)", "metal_structure": "fcc", "model": "A clean film on a clean face, at 0 K. It is strained to a common cell with at least six of its atoms to a layer, and never to a smaller one or a multiple of that, even where the two lattices match, so it usually meets the face at many different sites. The work of adhesion is the work to part them, or twice the metal's surface energy if that is less. The contact angle follows from it by the Young–Dupré equation.", "method": "r²SCAN+rVV10 with PAW at 450 eV, in the DFT code. The learned potential PET-MAD searched for the face's reconstruction and the film's placing, and DFT relaxed the lowest that it found, with the ceramic's lower half held and the film's outer layers rigid. There is no dipole correction. Each material's crystal and surface energy, and an insulator's band edges, were calculated once beforehand, and aren't among this design's timed runs.", "check_against_measurements": {"summary": "The work of adhesion was compared with published wetting, mostly read at second hand (Samsonov 1980, Xiao 1996, Nicholas 1998, Frage 2002, and others). Nearly all is of liquid drops, whose works were divided by 0.78, the median ratio of the liquids' measured tensions to the calculated surface energies. Only six pairs on these crystals were scored, too few for a verdict. Changes between Ag, Cu, Co and Ni on TiN were 0.89 J/m² off, against 1.68 for predicting none. The one change of substrate was 2.7 J/m² off, against a single doubtful angle for Co on ZrN, so the least change is supported only for a change of metal. On TiN and TiC, Ag, Cu, Co and Sn came out 0.5 to 1.2 J/m² too high. Pairs that reacted in the laboratory or were disputed were left out, though some are allowed here, such as Co on TiC. The angle was not scored, and the height is unchecked. Those six are all on the rock salt structure. Two that were found later, Cu on Mo₂C and Ag on Ti₂SnC, were missed by 0.1 and 0.2 J/m². The second was calculated to wet fully, so its value is just twice silver's surface energy. The other structures are unchecked, as are films of Sb, Bi and compounds.", "properties": {"work of adhesion": {"bar": "missed, with an error in a change of 1.30 J/m² where at most 0.45 was allowed, on 4 independent changes where 8 were needed", "least_change_taken_as_resolved": "1.5 J/m²"}}}, "work_of_adhesion_J_per_m2": 1.7, "work_to_part_J_per_m2": 2.74, "work_to_part_before_sides_relax_J_per_m2": 2.96, "work_to_part_by_PET_MAD_J_per_m2": 2.36, "given_back_as_sides_relax_J_per_m2": {"film": 0.17, "ceramic": 0.04}, "contact_angle_degrees": 0, "metal_surface_energy_J_per_m2": 0.85, "ceramic_surface_energy_mean_of_both_faces_J_per_m2": 2.74, "first_layer_above_highest_ceramic_atom_angstrom": 2.52, "first_layer_to_nearest_ceramic_atom": {"La–Nb": {"least_angstrom": 2.89, "mean_angstrom": 3.02, "film_atoms": 6, "film_atoms_near_the_least": 6, "near_means_within_angstrom": 0.35}, "La–C": {"least_angstrom": 2.67, "mean_angstrom": 3.08, "film_atoms": 6, "film_atoms_near_the_least": 4, "near_means_within_angstrom": 0.35}}, "in_the_top_angstrom_of_a_cell_of_the_bare_face": "1 C and 2 Nb", "area_angstrom2": 70.8, "film_principal_strains": [0.0205, -0.0238], "angle_as_laid_between_film_shortest_in_plane_bond_and_face_shortest_repeat_degrees": 31.1, "k_mesh": [4, 2, 1], "crystals": ["Nb₂C is indexed in P-3m1, with a = 3.127 Å, c = 4.972 Å, as DFT relaxed it. It started from the Materials Project's entry mp-2318, which PET-MAD relaxed first."], "structure_relaxed_by_PET_MAD": {"cell_angstrom": [[-6.254, 0.0, 0.0], [0.0, -11.323, 0.0], [0.0, 0.0, 30.009]], "elements": ["Nb", "Nb", "Nb", "Nb", "C", "C", "C", "C", "Nb", "Nb", "Nb", "Nb", "Nb", "Nb", "Nb", "Nb", "C", "C", "C", "C", "Nb", "Nb", "Nb", "Nb", "Nb", "Nb", "Nb", "Nb", "C", "C", "C", "C", "Nb", "Nb", "Nb", "Nb", "Nb", "Nb", "Nb", "Nb", "C", "C", "C", "C", "Nb", "Nb", "Nb", "Nb", "La", "La", "La", "La", "La", "La", "La", "La", "La", "La", "La", "La", "La", "La", "La", "La", "La", "La", "La", "La", "La", "La", "La", "La"], "positions_angstrom": [[-3.127, -4.595, 5.521], [-0.0, -4.595, 5.521], [-1.564, -10.256, 5.521], [-4.691, -10.256, 5.521], [-4.691, -3.123, 5.5], [-1.564, -3.123, 5.5], [-3.127, -8.785, 5.5], [-0.0, -8.785, 5.5], [-3.127, -1.643, 5.826], [-6.254, -1.643, 5.826], [-1.563, -7.304, 5.826], [-4.69, -7.304, 5.826], [-4.69, -3.311, 7.8], [-1.563, -3.311, 7.8], [-3.126, -8.972, 7.8], [-6.254, -8.972, 7.8], [-3.127, -1.775, 7.972], [0.0, -1.775, 7.972], [-1.563, -7.437, 7.972], [-4.69, -7.437, 7.972], [-4.69, -0.248, 8.168], [-1.564, -0.248, 8.168], [-3.127, -5.909, 8.168], [0.0, -5.909, 8.168], [-3.112, -2.002, 10.156], [0.01, -2.005, 10.174], [-1.574, -7.67, 10.172], [-4.708, -7.668, 10.155], [-4.672, -0.476, 10.386], [-1.552, -0.474, 10.374], [-3.15, -6.141, 10.375], [-0.018, -6.139, 10.375], [-4.716, -4.614, 10.493], [-1.587, -4.631, 10.495], [-3.109, -10.273, 10.5], [-6.238, -10.289, 10.499], [-4.632, -0.631, 12.535], [-1.542, -0.611, 12.534], [-3.199, -6.293, 12.51], [-6.284, -6.275, 12.53], [-4.753, -4.766, 12.728], [-1.612, -4.788, 12.737], [-3.078, -10.426, 12.725], [-6.215, -10.444, 12.731], [-3.172, -3.323, 12.796], [-6.329, -3.28, 12.824], [-1.5, -8.948, 12.853], [-4.652, -8.976, 12.822], [-9.149, -10.149, 15.409], [-5.512, -7.824, 15.594], [-8.611, -13.434, 15.534], [-6.05, -11.335, 15.318], [-8.189, -17.155, 15.282], [-5.061, -15.603, 15.39], [-4.658, -9.381, 18.746], [-8.074, -7.757, 18.364], [-4.799, -13.215, 18.33], [-7.696, -11.444, 18.748], [-4.992, -17.08, 18.374], [-8.031, -15.047, 18.264], [-7.443, -9.617, 21.489], [-4.316, -7.73, 21.489], [-7.443, -13.392, 21.489], [-4.316, -11.504, 21.489], [-7.443, -17.166, 21.489], [-4.316, -15.279, 21.489], [-9.528, -9.617, 24.509], [-6.401, -7.73, 24.509], [-9.528, -13.392, 24.509], [-6.401, -11.504, 24.509], [-9.528, -17.166, 24.509], [-6.401, -15.279, 24.509]]}, "structure_relaxed_by_DFT": {"cell_angstrom": [[-6.254, 0.0, 0.0], [0.0, -11.323, 0.0], [0.0, 0.0, 30.009]], "elements": ["Nb", "Nb", "Nb", "Nb", "C", "C", "C", "C", "Nb", "Nb", "Nb", "Nb", "Nb", "Nb", "Nb", "Nb", "C", "C", "C", "C", "Nb", "Nb", "Nb", "Nb", "Nb", "Nb", "Nb", "Nb", "C", "C", "C", "C", "Nb", "Nb", "Nb", "Nb", "Nb", "Nb", "Nb", "Nb", "C", "C", "C", "C", "Nb", "Nb", "Nb", "Nb", "La", "La", "La", "La", "La", "La", "La", "La", "La", "La", "La", "La", "La", "La", "La", "La", "La", "La", "La", "La", "La", "La", "La", "La"], "positions_angstrom": [[-3.127, -4.595, 5.521], [-0.0, -4.595, 5.521], [-1.564, -10.256, 5.521], [-4.691, -10.256, 5.521], [-4.691, -3.123, 5.5], [-1.564, -3.123, 5.5], [-3.127, -8.785, 5.5], [-0.0, -8.785, 5.5], [-3.127, -1.643, 5.826], [-6.254, -1.643, 5.826], [-1.563, -7.304, 5.826], [-4.69, -7.304, 5.826], [-4.69, -3.311, 7.8], [-1.563, -3.311, 7.8], [-3.126, -8.972, 7.8], [-6.254, -8.972, 7.8], [-3.127, -1.775, 7.972], [0.0, -1.775, 7.972], [-1.563, -7.437, 7.972], [-4.69, -7.437, 7.972], [-4.69, -0.248, 8.168], [-1.564, -0.248, 8.168], [-3.127, -5.909, 8.168], [0.0, -5.909, 8.168], [-3.122, -1.985, 10.162], [-0.0, -1.985, 10.166], [-1.567, -7.652, 10.164], [-4.701, -7.648, 10.157], [-4.682, -0.446, 10.35], [-1.556, -0.447, 10.348], [-3.141, -6.109, 10.34], [-0.015, -6.11, 10.347], [-4.714, -4.581, 10.513], [-1.585, -4.591, 10.508], [-3.11, -10.239, 10.521], [-6.24, -10.248, 10.511], [-4.645, -0.578, 12.5], [-1.547, -0.571, 12.515], [-3.186, -6.248, 12.476], [-6.289, -6.243, 12.513], [-4.751, -4.73, 12.74], [-1.591, -4.762, 12.765], [-3.088, -10.39, 12.745], [-6.226, -10.408, 12.759], [-3.154, -3.263, 12.799], [-6.301, -3.213, 12.805], [-1.52, -8.883, 12.84], [-4.67, -8.908, 12.805], [-9.037, -10.122, 15.397], [-5.632, -7.904, 15.485], [-8.82, -13.432, 15.385], [-5.964, -11.479, 15.291], [-8.358, -17.217, 15.252], [-5.239, -15.701, 15.344], [-5.182, -9.429, 18.495], [-8.199, -7.514, 18.548], [-5.017, -13.109, 18.541], [-8.211, -11.283, 18.614], [-5.121, -17.08, 18.461], [-8.184, -15.029, 18.455], [-7.088, -9.579, 21.488], [-3.961, -7.692, 21.488], [-7.088, -13.353, 21.488], [-3.961, -11.466, 21.488], [-7.088, -17.128, 21.488], [-3.961, -15.24, 21.488], [-9.173, -9.579, 24.508], [-6.046, -7.692, 24.508], [-9.173, -13.353, 24.508], [-6.046, -11.466, 24.508], [-9.173, -17.128, 24.508], [-6.046, -15.24, 24.508]]}, "work_of_adhesion_is_capped": "The calculated work to part is larger than the metal's own work of cohesion, so the work of adhesion is the latter. The work to part is the interface's, and a margin of under about 0.1 J/m² doesn't settle which would break first.", "run_times": ["search of a film's placings with PET-MAD (72 atoms): 35 s on 16 vCPUs (AMD EPYC).", "r²SCAN+rVV10 relaxation of a slab, 5 runs (24 to 72 atoms): 21 to 481 s each on 16 vCPUs (AMD EPYC)."]}